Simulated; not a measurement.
{"formula": "C18H14N2O4Zn", "space_group": "C2/c", "property": "Bader charges", "method": {"name": "r²SCAN+rVV10, with Bader's analysis of the density", "program": "our DFT code", "known_error": "In our tests on over 100 crystals, our DFT code's and VASP's mean charges of an element differed by 0.01 e in the median, and by about 0.3 e at most, in perchlorates, where our DFT code's match a calculation with all the electrons."}, "notes": ["Sites are numbered by element in the order of the structure's list, and are given only where an element's atoms differ by 0.05 e or more.", "A Bader charge is not an oxidation state: in a salt it's usually smaller, and in an alloy it also counts how the atoms share the space.", "Our own script averages the atoms' charges, and gives any maximum of the density on a bond between two like atoms of a non-metal or metalloid to those atoms.", "The remaining notes are on the crystal's structure and ground state.", "The gap in r²SCAN+rVV10 is typically 20 to 30% too narrow, by our tests."], "structure": {"cell": {"a": 20.093, "b": 6.247, "c": 13.754, "beta": 110.12}, "sites": [["N", "8f", 0.0535, 0.2167, 0.1853], ["H", "8f", 0.0284, 0.0028, 0.8602], ["H", "8f", 0.0401, 0.2735, 0.5812], ["H", "8f", 0.1401, 0.4187, 0.2254], ["H", "8f", 0.1638, 0.1881, 0.5936], ["H", "8f", 0.148, 0.0747, 0.8682], ["H", "8f", 0.2156, 0.1666, 0.1687], ["H", "8f", 0.2409, 0.373, 0.548], ["Zn", "4e", 0, 0.4112, 0.25], ["C", "8f", 0.026, 0.027, 0.1458], ["C", "8f", 0.0646, 0.123, 0.6134], ["C", "8f", 0.1205, 0.263, 0.1933], ["C", "8f", 0.1338, 0.0755, 0.6217], ["C", "8f", 0.1211, 0.4889, 0.9014], ["C", "8f", 0.1622, 0.1215, 0.1624], ["C", "8f", 0.1874, 0.3639, 0.9529], ["C", "8f", 0.1928, 0.1511, 0.9255], ["C", "8f", 0.245, 0.4616, 0.0276], ["O", "8f", 0.0709, 0.3868, 0.8326], ["O", "8f", 0.1174, 0.32, 0.4232]], "relaxed_in": "r²SCAN+rVV10", "starting_structure": "a measured one from the Crystallography Open Database"}, "values": {"mean_charges_e": {"N": -1.36, "H": 0.09, "Zn": 1.31, "C": 0.29, "O": -1.26}, "charges_of_unlike_sites_e": {"H1": 0.12, "H2": 0.08, "H3": 0.08, "H4": 0.11, "H5": 0.09, "H6": 0.08, "H7": 0.07, "C1": 0.53, "C2": 0.0, "C3": 0.52, "C4": -0.02, "C5": 1.7, "C6": -0.01, "C7": -0.05, "C8": -0.03, "C9": -0.04}, "mean_basin_volumes_Å3": {"N": 13.6, "H": 6.4, "Zn": 10.9, "C": 10.5, "O": 16.8}}, "ground_state": {"method": "r²SCAN+rVV10", "program": "our DFT code", "energy_above_hull_meV_per_atom": 190, "magnetic_order": "none"}, "notes_on_the_results": {"notes": ["The basins leave out 5% of the cell, where the density is under 0.001 electrons per bohr³.", "The remaining notes are on the crystal's structure and ground state.", "Its volume ends 7% smaller and its cell's c ends 7% shorter than in the measured structure from which it began. The calculation leaves out thermal and zero-point expansion."]}, "run_times": {"this_property": ["Our DFT code, r²SCAN+rVV10 single point with Bader charges (78 atoms, 60 k-points): 61 s on 16 vCPUs (AMD EPYC)."]}}